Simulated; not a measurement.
{"formula": "HfSnF6", "space_group": "Fm-3m", "property": "band gap", "method": {"name": "HSE06, without phonons or spin–orbit coupling, but for the values that name the coupling", "program": "dft", "known_error": "In our tests on ten ionic halides to which it gave 4 to 6 eV, HSE06 was 1.1 to 2.6 eV narrower than the measured band gap."}, "notes": ["The change that spin–orbit coupling makes to the gap is from HSE06 made self-consistent with it."], "caution": "The crystal's structure or ground state is in some doubt; see the notes after the results.", "values": {"band_gap_eV": 5.76, "gap_type": "direct", "valence_top_at": "L", "conduction_bottom_at": "L", "least_direct_gap_eV": 5.76, "band_gap_with_spin_orbit_eV": 5.67, "least_direct_gap_with_spin_orbit_eV": 5.67}, "structure": {"cell": {"a": 8.804}, "sites": [["Hf", "4a", 0, 0, 0], ["Sn", "4b", 0.5, 0.5, 0.5], ["F", "24e", 0.2277, 0, 0]], "relaxed_in": "r²SCAN", "starting_structure": "a calculated one, made by putting other elements into a structure from the Materials Project or the Crystallography Open Database and relaxing it with the learned potential PET-OMat"}, "ground_state": {"method": "r²SCAN", "program": "dft", "energy_above_hull_meV_per_atom": 75, "band_gap_eV": 4.93, "band_gap_with_spin_orbit_eV": 4.81, "magnetic_order": "none"}, "notes_on_the_results": {"notes": ["The remaining notes are on the crystal's structure and ground state.", "The crystal lies 75 meV per atom above another structure of this formula, one built by analogy with a form of ZrSnF₆, in space group P2/c."]}, "run_times": {"this_property": ["HSE06 single point with band energies (8 atoms, 3×3×3 k-mesh, bands at 1 k-point): 10 s on 16 vCPUs (AMD EPYC).", "HSE06+SOC single point with band energies (8 atoms, 3×3×3 k-mesh, bands at 1 k-point): 42 s on 16 vCPUs (AMD EPYC).", "Together these used 14 vCPU-minutes."]}}